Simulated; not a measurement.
{"formula": "MgGeP2", "space_group": "I-42d", "property": "point defect", "of": {"defect": "interstitial H"}, "method": {"name": "HSE06 supercell at one k-point, with the atoms held where r²SCAN left them after a search in PBEsol, and corrected for its size", "program": "VASP 6.6.1, with our DFT code for the band gap and the permittivities, and pydefect 0.10.1 for the correction", "known_error": "Hydrogen's levels were 0.09 eV from measured ones on average in eight semiconductors."}, "notes": ["Charges from +1 to −1 were calculated, in a supercell of 48 atoms whose images lie 10.5 Å apart. There, at one mean-value k-point, away from Γ, VASP relaxed ten defect structures with PBEsol, and then, with r²SCAN, the best at each charge that the defect held. A relaxation stops, often at its first step in the second functional, once it is predicted to gain under 4 meV more in the first or 8 meV in the second, and that gain is counted. One that runs out of steps may have up to 50 meV left. The size correction (after Kumagai and Oba) uses a static permittivity of 10.4 to 11.0 by axis.", "Only its likeliest places were calculated, so a lower one may have been missed. Only the nearest neighbours are listed, so longer bonds may be left out.", "The remaining notes are on the crystal's structure and ground state.", "The gap in r²SCAN is typically 20 to 30% too narrow, by our tests."], "structure": {"cell": {"a": 5.765, "c": 10.616}, "sites": [["Mg", "4a", 0, 0, 0], ["Ge", "4b", 0, 0, 0.5], ["P", "8d", 0.2804, 0.25, 0.125]], "relaxed_in": "r²SCAN", "starting_structure": "a calculated one from the Materials Project"}, "values": {"host_band_gap_eV": 2.11, "stable_charges": [1, -1], "transition_levels": [{"charges": "+1/-1", "above_valence_band_eV": 1.56, "below_conduction_band_eV": 0.55}]}, "ground_state": {"method": "r²SCAN", "program": "our DFT code", "energy_above_hull_meV_per_atom": 4, "magnetic_order": "none"}, "notes_on_the_results": {"notes": ["VASP then ran HSE06 on three of the defect's structures and on the perfect cell, with the atoms held. Those are the states that were stable in r²SCAN or might become so, and the hybrid hasn't tested any other charge. The valence-band top is the perfect cell's highest level, moved by r²SCAN's step from its k-point to the true top, and the gap of 2.1 eV is HSE06's by our DFT code.", "As the Fermi level rises through the gap, the defect's charge goes from +1 to −1. (+1/−1) lies 1.56 eV above the valence-band top and 0.55 eV below the conduction-band bottom. It takes more than one electron at once (negative U), and there the charge 0 lies 0.32 eV higher.", "Counting from the valence-band top, the study from r²SCAN's energies, in the same gap, has (+1/−1) at 1.49 eV.", "At a charge of +1, it has 1 P at 1.41 Å. At a charge of −1, it has 1 Ge at 1.79 Å and 2 Mg at 2.12 to 2.24 Å."]}, "run_times": {"this_property": ["Our DFT code, r²SCAN single point (8 atoms, 75 k-points): 6 s on 4 vCPUs (AMD EPYC).", "Our DFT code, HSE06 single point with band energies (8 atoms, 75 k-points, bands at 2 k-points): 31 s on 16 vCPUs (AMD EPYC).", "Our DFT code, r²SCAN single point with band energies (8 atoms, 5×5×5 k-mesh, bands at 4 k-points): 6 s on 4 vCPUs (AMD EPYC).", "Our DFT code, r²SCAN DFPT Γ-point phonons, permittivity and Born charges with their ground state (8 atoms, 5×5×5 k-mesh, further k-points of its own for the field's response): 55 s on 4 vCPUs (AMD EPYC 9R45).", "pydefect, finite-size charge corrections, 19 runs: 2 to 3 s each on 4 vCPUs, summing to 46 s.", "Its runs, timed or not, include those on the perfect crystal, and the semilocal search for the defect's structures."]}}